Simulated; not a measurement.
{"formula": "BaCO3", "space_group": "P2_1/m", "property": "orbital make-up of the electronic states", "method": {"name": "r²SCAN, with Löwdin's projections of the states", "program": "our DFT code", "known_error": "In our tests on 61 crystals, our DFT code and VASP agreed within 0.05 eV on a centre and 1 point on a share nine times in ten, but another choice of orbitals often changes a share by 10 to 60% of itself, and typically moves a centre by 0.1 eV, or by 0.3 for an early metal's d and 0.7 for a metal's p."}, "notes": ["Our DFT code projects the states on free atoms' orbitals, made orthogonal by Löwdin's method, and our own script averages over energy, so counts and shares are approximate.", "A shell's centre is the mean energy of the middle 80% of its filled states, over all its element's atoms, and its marks are the means around their 10% and 90% points. Its count includes its share of the bonds, so a formally empty shell has one too.", "What a shell has below the lowest energy that is counted, as in the 2s bands of N, O and F, is left out, so its count can be short.", "Energies are from the valence-band top, and states are counted down to −12 eV, or −17 for Ba 5p. A shell may have gaps between its marks, so its centre is a mean and needn't be a level. Weight in a distant band can pull a mark far out, and the centre too.", "The shares of the highest filled and the lowest empty state are means over any states that are degenerate with them. Those within 0.3 eV can differ, since a flatter band nearby can outweigh that state.", "The rest of the states lies in shells that aren't named, such as most elements' outer s, or in no orbital, as between the atoms. Most metals' empty p shells aren't projected on, so their neighbours' counts and shares take in part of that weight.", "The empty d shell of Ba is projected on for the shares, and not for the counts.", "The d shell of Ba is wide enough to take in part of the neighbours' states, so its weight in the filled states can be too high.", "These states are calculated without spin–orbit coupling, which would split Ba 5p.", "The remaining notes are on the crystal's structure and ground state.", "The gap in r²SCAN is typically 20 to 30% too narrow, by our tests."], "values": {"filled_shells": {"Ba 5p": {"electrons_per_atom": 6.0, "centre_eV": -10.66, "lower_mark_eV": -10.9, "upper_mark_eV": -9.0}, "C 2p": {"electrons_per_atom": 1.4, "centre_eV": -5.72, "lower_mark_eV": -6.3, "upper_mark_eV": -5.5}, "O 2p": {"electrons_per_atom": 4.9, "centre_eV": -2.96, "lower_mark_eV": -6.8, "upper_mark_eV": -0.7}}, "shares_within_0.3_eV_of_the_valence_band_top_percent": {"O 2p": 97, "Ba 5d": 2, "the rest": 1}, "shares_within_0.3_eV_of_the_conduction_band_bottom_percent": {"Ba 5d": 58, "C 2p": 21, "O 2p": 11, "the rest": 11}, "shares_of_the_highest_filled_state_percent": {"O 2p": 99, "the rest": 1}, "shares_of_the_lowest_empty_state_percent": {"Ba 5d": 68, "C 2p": 18, "O 2p": 10, "the rest": 5}}, "structure": {"cell": {"a": 4.553, "b": 5.297, "c": 6.903, "beta": 109.53}, "sites": [["Ba", "2e", 0.1661, 0.25, 0.2704], ["C", "2e", 0.2435, 0.25, 0.7425], ["O", "2e", 0.0791, 0.25, 0.8629], ["O", "4f", 0.3177, 0.0395, 0.6778]], "relaxed_in": "r²SCAN", "starting_structure": "a calculated one from the Alexandria database"}, "ground_state": {"method": "r²SCAN", "program": "our DFT code", "energy_above_hull_meV_per_atom": 15, "magnetic_order": "none"}, "notes_on_the_results": {"notes": ["The highest energy at which Ba 5p holds most of the states is −10.42 eV, and the next band begins 2.50 eV above that.", "The remaining notes are on the crystal's structure and ground state.", "The crystal lies 15 meV per atom above another structure of this formula, a measured one (COD 9013804) in space group Pnma."]}, "run_times": {"this_property": ["Our DFT code, r²SCAN single point with density of states, 2 runs (10 atoms, 120 k-points, 1,287-point k-mesh for the density of states): 15 to 19 s each on 16 vCPUs (AMD EPYC).", "Of these, the runs added for the analysis of the shells (methods run: r²SCAN) used 5.1 vCPU-minutes.", "Of these, the runs added for the analysis of the band edges (methods run: r²SCAN) used 4.0 vCPU-minutes.", "A calculation may also rest on runs that weren't added for it."]}}